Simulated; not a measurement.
{"formula": "K2Si4O9", "space_group": "P6_3/m", "property": "Seebeck coefficient against doping and temperature", "of": {"carriers": "electrons"}, "method": {"name": "Boltzmann equation at a constant relaxation time, on r²SCAN's bands with spin–orbit coupling", "program": "The DFT code and BoltzTraP2 26.3.1", "known_error": "In our only tests with gaps over 1 eV in r²SCAN, on three oxides and TiCoSb, whose gaps reach 2.2 eV, it fell short of all 14 measured coefficients, typically by a third. Our checks add no k-points between the lines that a note describes, so a value can occasionally be off by several times what they show, above all where many bands cross near an edge, as in a supercell."}, "notes": ["Each mass is that of one parabolic band with as many electrons and the same conductivity or Seebeck coefficient.", "The values without an axis are for grains of all orientations side by side.", "While one sign of carrier conducts, the coefficient depends on how the relaxation time changes with energy, and not on its length. The second set of values has scattering in proportion to the density of states, which in doped crystals missed measurements by more, nearly always falling short, and sometimes had the wrong sign.", "The highest power factor is sought among the dopings of 10¹⁷ to 10²¹ per cm³ that give the coefficient the carriers' own sign, and leave the Fermi level within 0.5 eV of the gap.", "Doping only moves the Fermi level in the static crystal's bands, which is crude at 10²¹ per cm³. Phonon drag and polarons are left out, and whether the crystal can be so doped or so heated isn't calculated.", "The remaining notes are on the crystal's structure and ground state.", "The measured crystal that matches it was made under high pressure, and may be only metastable at normal pressure.", "The gap in r²SCAN is typically 20 to 30% too narrow, by our tests."], "caution": "Some of these results are doubtful; see the notes after them.", "values": {"net_doping_per_cm3": [1e+18, 1e+19, 1e+20, 1e+21], "seebeck_coefficient_microvolt_per_K": {"300 K": [-396, -206, -64, null], "600 K": [-486, -290, -118, null], "900 K": [-539, -342, -159, null]}, "seebeck_coefficient_with_scattering_by_density_of_states_microvolt_per_K": {"300 K": [-351, -165, -42, null], "600 K": [-439, -245, -83, null], "900 K": [-490, -294, -118, null]}, "seebeck_coefficient_by_axis_microvolt_per_K": {"a": {"300 K": [-396, -206, -64, null], "600 K": [-485, -290, -118, null], "900 K": [-538, -342, -159, null]}, "c": {"300 K": [-396, -206, -64, null], "600 K": [-486, -291, -118, null], "900 K": [-540, -343, -160, null]}}, "conductivity_over_relaxation_time_1e18_per_ohm_m_s": {"300 K": [0.059, 0.59, 5.7, null], "600 K": [0.058, 0.58, 5.6, null], "900 K": [0.057, 0.57, 5.5, null]}, "conductivity_over_relaxation_time_by_axis_1e18_per_ohm_m_s": {"a": {"300 K": [0.058, 0.58, 5.5, null], "600 K": [0.056, 0.56, 5.5, null], "900 K": [0.055, 0.55, 5.4, null]}, "c": {"300 K": [0.063, 0.62, 6.1, null], "600 K": [0.061, 0.61, 6.0, null], "900 K": [0.06, 0.6, 5.9, null]}}, "fermi_level_above_the_conduction_band_bottom_eV": {"300 K": [-0.05, 0.02, 0.16, null], "600 K": [-0.16, -0.04, 0.15, null], "900 K": [-0.29, -0.11, 0.12, null]}, "conductivity_mass_in_electron_masses": {"300 K": [0.47, 0.48, 0.49, null], "600 K": [0.48, 0.49, 0.5, null], "900 K": [0.5, 0.5, 0.51, null]}, "seebeck_mass_in_electron_masses": {"300 K": [0.47, 0.47, 0.47, null], "600 K": [0.47, 0.47, 0.48, null], "900 K": [0.47, 0.47, 0.48, null]}, "highest_power_factor_over_relaxation_time_1e10_W_per_m_K2_s": {"300 K": 2.9, "600 K": 7.9, "900 K": 14}, "doping_at_that_power_factor_per_cm3": {"300 K": 3e+19, "600 K": 8e+19, "900 K": 1e+20}, "seebeck_coefficient_at_that_power_factor_microvolt_per_K": {"300 K": -134, "600 K": -133, "900 K": -134}, "gap_of_these_bands_eV": 5.57}, "structure": {"cell": {"a": 6.615, "c": 9.532}, "sites": [["K", "4f", "1/3", "2/3", 0.0569], ["Si", "2b", 0, 0, 0], ["Si", "6h", 0.3652, 0.1307, 0.25], ["O", "6h", 0.4907, 0.4173, 0.25], ["O", "12i", 0.0212, 0.7896, 0.6061]], "relaxed_in": "r²SCAN", "starting_structure": "a measured one from the Crystallography Open Database"}, "ground_state": {"method": "r²SCAN", "program": "dft", "energy_above_hull_meV_per_atom": 0, "magnetic_order": "none"}, "notes_on_the_results": {"notes": ["The bands have a gap of 5.57 eV, against a gap of 5.57 eV without spin–orbit coupling.", "Within 0.3 eV of their bottom, the conduction bands have minima at Γ (one valley).", "The sums count the calculated bands' states within 1.2 eV of the band edges, with BoltzTraP2's limit on the Fermi function's argument (fd._FD_XMAX) set to 60. For the second set, our script finds the mean squared velocity at each energy in bins of 0.005 meV, on up to eight randomly shifted k-meshes.", "BoltzTraP2 interpolated the bands from 243 k-points that symmetry leaves distinct, and misses further points near the edges by about 1 meV. The crystal's lattice planes lie up to 9.5 Å apart, so each k-point near a band edge was put on a line of 16 across the zone, at right angles to those planes. As a check, the sums were repeated with lines of half as many, and with a Fourier series that is smoother from one line to the next, each time with other random shifts. That changes the given tables of Seebeck coefficients and conductivities by 3% or less, with a coefficient's size taken as at least 86 μV/K and at most 500.", "A null Seebeck coefficient at one doping is where the Fermi level would lie over 0.5 eV beyond the gap, which wasn't calculated."]}, "run_times": {"this_property": ["r²SCAN+SOC single point with band energies, 3 runs (30 atoms, 48 k-points): from 15 s (bands at 3 k-points) to 69 s (bands at 113 k-points) on 16 vCPUs (AMD EPYC), summing to 1.9 min.", "r²SCAN+SOC single point with band energies (30 atoms, 48 k-points, bands at 149 k-points): 4.7 min on 16 vCPUs (Intel Xeon).", "BoltzTraP2, band interpolation and Boltzmann transport, 3 runs (30 atoms, 13 bands): from 16 s (243 irreducible k-points) to 18 s (143 irreducible k-points) on 4 vCPUs (AMD EPYC), summing to 52 s.", "BoltzTraP2, band interpolation and search for valleys (30 atoms, 13 bands, 100 irreducible k-points): 3 s on 4 vCPUs (AMD EPYC).", "Together these used 1.8 vCPU-hours."]}}